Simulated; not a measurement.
{"formula": "TaNbMo4", "space_group": "Cmmm", "property": "electric field gradients and quadrupole couplings", "method": {"name": "r²SCAN", "program": "dft", "known_error": "In our tests on 74 crystals, 83 quadrupole couplings of various elements lay typically 10% from the measured ones, and within 25% four times in five, though small ones can be far off."}, "notes": ["Spin–orbit coupling is left out, which can move the gradients at and beside Ta. In our tests it moved some heavy elements' by next to nothing, and Bi's in Bi₂Se₃ by over half."], "caution": "Some of these results are doubtful; see the notes after them.", "structure": {"cell": {"a": 4.509, "b": 9.629, "c": 4.514}, "sites": [["Ta", "2a", 0, 0, 0], ["Nb", "2c", 0.5, 0, 0.5], ["Mo", "4i", 0, 0.3292, 0], ["Mo", "4j", 0, 0.1705, 0.5]], "relaxed_in": "r²SCAN", "starting_structure": "a calculated one from the Alexandria database"}, "values": {"sites": null}, "ground_state": {"method": "r²SCAN", "program": "dft", "energy_above_hull_meV_per_atom": 0, "magnetic_order": "none"}, "notes_on_the_results": {"notes": ["The gradients are for atoms at rest. Vzz is the tensor's principal value of largest size, in 10²¹ V/m², and η its asymmetry. C_Q is the size of eQVzz/h, for ⁹³Nb, which has spin 9/2 and Q = −320 mb (Stone, IAEA, INDC(NDS)-0833, 2021). A site's number counts its element's sites in the structure's order. None is given as a value, since a gradient at Nb didn't settle.", "The gradient at Nb didn't settle, since its Vzz of about +0.63 changes by 0.16 on a coarser mesh of k-points.", "Vzz at other sites: Ta +0.77, Mo1 +0.51, Mo2 −0.50 (with η = 0.94, so of unsure sign). Vzz at Ta and Mo is unsure, since it changes much with the k-points.", "At another element's site that isn't called unsure, a coarser mesh of k-points may change the gradient by up to a quarter, or by 0.04 × 10²¹ V/m² where it is small."]}, "run_times": {"this_property": ["r²SCAN single point with electric field gradients (6 atoms, 3,888 k-points): 17 s on 16 vCPUs (AMD EPYC).", "r²SCAN single point with electric field gradients (6 atoms, 1,890 k-points): 20 s on 4 vCPUs (AMD EPYC).", "Together these used 5.9 vCPU-minutes."]}}